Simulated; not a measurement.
{"formula": "Mg2Ag4Sn", "space_group": "Immm", "property": "Mössbauer parameters", "of": {"nucleus": "119Sn"}, "method": {"name": "r²SCAN", "program": "dft", "known_error": "In our tests its isomer shifts missed 27 measured ones by 0.12 mm/s on average, and its splittings were typically a quarter off, and too large for tin(II)."}, "notes": ["The parameters are for atoms at rest. Velocities are for the γ ray of 23.87 keV. The splitting has the sign of eQVzz, for the excited level's tabulated quadrupole moment Q of −132 mb (Stone, IAEA, INDC(NDS)-0833, 2021).", "The isomer shift is against CaSnO₃ or SnO₂, from the density at the nucleus by a straight line that is fitted to the measured shifts of 27 sites. How well it ranks similar crystals hasn't been tested.", "Spin–orbit coupling is left out, which can move the gradients at and beside Sn. In our tests it moved some heavy elements' by next to nothing, and Bi's in Bi₂Se₃ by over half."], "structure": {"cell": {"a": 3.341, "b": 4.613, "c": 17.957}, "sites": [["Mg", "4i", 0, 0, 0.392], ["Ag", "4i", 0, 0, 0.1346], ["Ag", "4j", 0.5, 0, 0.2645], ["Sn", "2b", 0, 0.5, 0.5]], "relaxed_in": "r²SCAN", "starting_structure": "a calculated one from the Alexandria database"}, "values": {"sites": {"Sn": {"isomer_shift_mm_per_s": 2.18, "quadrupole_splitting_mm_per_s": -1.47, "Vzz_1e21_V_per_m2": 17.0, "asymmetry": 0.51, "Vzz_axis": "along a"}}}, "ground_state": {"method": "r²SCAN", "program": "dft", "energy_above_hull_meV_per_atom": 73, "magnetic_order": "none"}, "notes_on_the_results": {"notes": ["By Löwdin's projections, Sn's valence shell holds 1.73 s and 3.53 p electrons, of which the p orbital along the axis of Vzz holds 0.90 electrons, and the two across it 1.32 each on average. These counts move charge from anions to cations, so they compare only between sites with like neighbours, and to about 0.03 electron. In our tests such counts followed large changes of a gradient, but not always those of about 10%. In a few test crystals an s electron was worth about +3.6 mm/s of shift, and a p electron −0.4."]}, "run_times": {"this_property": ["r²SCAN single point with electric field gradients, 2 runs (7 atoms): 15 s (1,620 k-points) and 29 s (3,125 k-points) on 16 vCPUs (AMD EPYC).", "r²SCAN single point (7 atoms, 640 k-points): 40 s on 4 vCPUs (Intel Xeon).", "Together these used 14 vCPU-minutes."]}}